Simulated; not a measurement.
{"material": "amorphous Si₃₇Te₆₃", "family": "selector and phase-change alloys", "design": {"base": "Te", "second": "Si", "second_percent": 37, "third": null, "third_percent": 0, "fourth": null, "fourth_percent": 0}, "nominal_atomic_percent": {"Si": 37.0, "Te": 63.0}, "method": "A learned potential (a NEP) cooled 6 melts of about 100 atoms (starting temperature 1200 K) at 0.7 K/ps, under 0.3 GPa, and another, PET-MAD, annealed them. r²SCAN+rVV10 then relaxed each glass's atoms and volume at 0 K. The melts were cooled under a load, which was chosen to bring six trial glasses near their measured densities. So fast a quench leaves more disorder than a real glass has, and the composition may really crystallise or unmix. VASP then calculated the cells in r²SCAN+rVV10 at one k-point, without spin. A cell counts as relaxed if no force is over 0.15 eV/Å. A learned potential proposes how the ions follow a strain or a field, and directions in which it slides are pinned. That can leave one cell's modulus a fifth too high. The moduli are Voigt's averages, an upper bound. Neighbours are counted within 0.4 Å of the sum of their covalent radii but not across four-membered rings, and their means are over the atoms. The mean bond length averages each kind of bond's median. The formation energy is from the elements' crystals and molecules, whose runs had their own cutoff and k-meshes, with no correction. The electrons' responses are plain r²SCAN's. The spectrum is of independent electrons on a finer mesh, with the empty bands raised by HSE06's shift. Tauc's line is fitted where α is 100,000 to 400,000 per cm. The index is at 1550 nm, from that spectrum alone. The index leaves out the defects' absorption, below the Tauc gap or under 0.25 eV in r²SCAN. A nearly gapless cell's index can be a fifth from the others'.", "check_against_measurements": {"summary": "Against measurements on chalcogenide films and glasses, this method's mean error, and its root-mean-square error in a change, were: density 3% low and 4% (32 cases, and 1 with no value); Young's modulus 14% low and 20% (32 cases); index 7% high and 11% (18 cases); dielectric constant κ 4% high and 24% (8 cases, and 2 with no value); Tauc gap 22% low and 29% (27 cases). Over amorphous materials of all sorts, they were 1% high and 2% for 50 bond lengths, and 1% high and 13% for 53 coordination numbers. Between like materials the Tauc gap did no better than predicting no change. There were too few cases to judge dielectric constant κ. No formation energy or thermal conductivity was compared.", "properties": {"density": {"bar": "met", "least_change_taken_as_resolved": "10%"}, "Young's modulus": {"bar": "missed, with an error in a change of 20%, against a bar of 13% and 44% for predicting no change", "least_change_taken_as_resolved": "22%"}, "refractive index": {"bar": "missed, with an error in a change of 11%, against a bar of 3.5% and 22% for predicting no change", "least_change_taken_as_resolved": "13%"}, "mean bond length": {"bar": "missed, with an error in a change of 2.7% among films, against a bar of 2% and 22% for predicting no change", "least_change_taken_as_resolved": "4%"}, "mean coordination number": {"bar": "missed, with an error in a change of 13% (15% among films), against a bar of 10% and 69% for predicting no change", "least_change_taken_as_resolved": "17%"}}, "failed": {"Tauc gap, between like materials": "an error in a change of 29%, against a bar of 9% and 24% for predicting no change"}}, "remarks": ["Tauc's line is fitted to the cells' mean r²SCAN spectrum of independent electrons, raised by that much, where α is 100,000 to 400,000 cm⁻¹."], "density_g_per_cm3": {"mean": 4.315, "standard_error": 0.037, "cells": 6}, "youngs_modulus_gpa": {"mean": 19.171, "standard_error": 0.992, "cells": 6}, "refractive_index": {"mean": 3.007, "standard_error": 0.025, "cells": 4}, "static_dielectric_constant": {"mean": 11.663, "standard_error": 0.428, "cells": 3}, "tauc_gap_ev": {"mean": 1.144, "standard_error": 0.053, "cells": 4}, "mean_coordination": {"mean": 2.757, "standard_error": 0.011, "cells": 6}, "mean_bond_length_angstrom": {"mean": 2.527, "standard_error": 0.003, "cells": 6}, "formation_energy_ev_per_atom": {"mean": 0.022, "standard_error": 0.006, "cells": 6}, "reuss_lower_bound_on_youngs_modulus_gpa": 16.542, "neighbours": {"Si": {"Si": {"number": 0.937, "median_distance_angstrom": 2.357}, "Te": {"number": 3.059, "median_distance_angstrom": 2.535}}, "Te": {"Si": {"number": 1.796, "median_distance_angstrom": 2.535}, "Te": {"number": 0.233, "median_distance_angstrom": 2.803}}}, "spectrum": {"note": "Near and below the gap it includes the defect states that so fast a quench leaves.", "photon_energy_ev": [0.1, 0.6, 1.1, 1.6, 2.1, 2.6, 3.1, 3.6, 4.1], "epsilon_2": [0.0, 2.804, 0.75, 1.72, 4.72, 6.8, 8.228, 8.579, 9.311]}, "notes_on_the_results": {"remarks": ["Cell 4 gave no response to a field. Its gap in r²SCAN is under 0.25 eV, which is too narrow for a finite field.", "HSE06's highest filled and lowest empty levels at Γ, which may be a defect's, lie 1.25, 1.00, 1.10, 0.12 eV apart in the cells. It puts the six levels on each side of the gap 0.40 eV further apart, on average, than r²SCAN does.", "The cells' own indices are 2.958, 3.054, 3.044, 2.971, and those cells' mean density is 4.346 g/cm³."]}, "run_times": ["melt and quench on a learned NEP in LAMMPS, and an anneal on PET-MAD-S 1.6, 6 runs (100 atoms): 1,344 to 1,421 s each on 4 vCPUs (AMD EPYC).", "r²SCAN+rVV10 relaxation in VASP, 6 runs (100 atoms): 491 to 1,530 s each on 16 vCPUs (AMD EPYC, Intel Xeon).", "r²SCAN response to a field in VASP, 3 runs (100 atoms): 1,683 to 3,640 s each on 16 vCPUs (AMD EPYC, Intel Xeon).", "r²SCAN+rVV10 force constants in VASP, 3 runs (100 atoms): 567 to 1,135 s each on 16 vCPUs (AMD EPYC, Intel Xeon).", "r²SCAN+rVV10 elastic constants in VASP, 6 runs (100 atoms): 913 to 1,885 s each on 16 vCPUs (AMD EPYC, Intel Xeon).", "HSE06 levels in VASP, 4 runs (100 atoms): 174 to 1,545 s each on 16 vCPUs (AMD EPYC, Intel Xeon).", "r²SCAN optical spectrum in VASP, 4 runs (100 atoms): 487 to 1,063 s each on 16 vCPUs (AMD EPYC).", "r²SCAN response to a field in VASP, with no result: 118 s on 16 vCPUs (AMD EPYC)."]}